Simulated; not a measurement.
{"formula": "Sc5Pb3", "space_group": "P6_3/mcm", "property": "magnetic moments under pressure", "method": {"name": "r²SCAN, from cells of slightly less and more volume with the shape and atoms relaxed, at 0 K", "program": "dft", "known_error": "In our tests of r²SCAN on three strongly magnetic metals, the net moment's fall with pressure was within 12% of the measured one in two of them, but three times too small in YFe₂, and in 29 crystals whose d ln m/d ln V was 1 or more, another meta-GGA found no magnetic order in half, and typically differed by a factor of two in the rest."}, "notes": ["The values leave out spin–orbit coupling."], "caution": "The crystal's structure or ground state is in some doubt; see the notes after the results.", "values": {"log_moment_slope_with_log_volume": 9.45, "hydrostatic_bulk_modulus_GPa": 71.7}, "structure": {"cell": {"a": 8.509, "c": 6.188}, "sites": [["Sc", "4d", "1/3", "2/3", 0], ["Sc", "6g", 0.2361, 0, 0.25], ["Pb", "6g", 0.6072, 0, 0.25]], "relaxed_in": "r²SCAN", "starting_structure": "a measured one from the Crystallography Open Database"}, "ground_state": {"method": "r²SCAN", "program": "dft", "energy_above_hull_meV_per_atom": 0, "magnetic_order": "ferromagnetic", "kind_of_order_is_decided_in_this_method": false}, "notes_on_the_results": {"notes": ["With 2% less and more volume (steps of 0.02 in ln V), and the shape and atoms relaxed, in the same magnetic order, the pressure changes by +1.49 and −1.37 GPa, which is a bulk modulus of 71.7 GPa. Each 1% of volume changes a by 0.28% and c by 0.43%.", "The integral of the spin density's size, which is 0.08 μB per atom, changes by −22.04% when squeezed and by +15.75% when stretched, so d ln m/d ln V is 9.45. The net moment changes by −0.104 and +0.073 μB per formula unit.", "The remaining notes are on the crystal's structure and ground state.", "The magnetic order is undecided, since the lowest states are too close to rank with confidence. DFT often gives a metal weak moments that the real one lacks, so this one's may not be real."]}, "run_times": {"this_property": ["r²SCAN relaxation in a fixed cell, 5 runs (16 atoms, 288 k-points, spin-polarised): from 39 s (1 step) to 77 s (3 steps) on 16 vCPUs (AMD EPYC), summing to 4.4 min."]}}